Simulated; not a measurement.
{"film": "amorphous In–Ga–Zn oxide (In:Ga:Zn = 3:1:1)", "defect": "one added F", "series": "Added F atoms in amorphous In–Ga–Zn oxide (In:Ga:Zn = 3:1:1), from site to site", "method": "Plane-wave PAW DFT in our DFT code, at the one k-point (¼, ¼, ¼) and at the film's own fixed lattice. r²SCAN found the structures, with the middle of a smooth cutoff at 330 eV in the searches and then at 540 eV. HSE06, DD-PBE0 and HISS are single points at those structures, at 510 eV. DD-PBE0 has 1/ε∞ = 0.26 of exact exchange, by the film's calculated ε∞, and HISS is a double range-separated hybrid. An even number of electrons was relaxed without spin, and then tested for a lower magnetic state in r²SCAN, but not in the hybrids. \"HSE06, relaxed\" is no single point, but has each structure converged again in HSE06. At each charge DFT relaxed starting structures about the site. Where a first round of those gave a form of the wanted sort, with an even number of electrons, a learned potential proposed more. The lowest form of that sort was taken, which needn't be the lowest in the cell. Where hops were searched, it then settled, step by step, into any lower minimum that it reaches with its charge kept, either over less than 0.2 eV or, if that minimum is no hop away, by a way no higher than its lowest hop. The film wasn't annealed about it. Only the ion F⁻ was searched, between the film's atoms or in the place of an O that it pushes out. The first starts lay within about 3.5 Å of the chosen O, and were followed wherever they relaxed to. A formation energy has the Fermi level at the same method's conduction edge, counts F from ½F₂ at rest, and has Kumagai and Oba's correction for a charge's images. The edges are from a 2×2×2 mesh through Γ. Electrons that spread over more than a quarter of the atoms are the band's, and give no value. Atoms' charges and spins, lengths and harmonic wavenumbers are r²SCAN's, the last with all but the defect's own atoms held. A free energy adds the ideal gases, those atoms' modes and an O₂'s spin states, less the chosen O's three modes for each O of the film that those atoms include or replace, and no other change in the film's vibrations or edges. To see whether the glass itself had relaxed, each of r²SCAN's forms was undone and relaxed, which can miss a gain. A form one hop away wasn't, and may include one. It's the end of a hop that was recorded, and others may end lower. In, Ga and Zn count as bonded to O, F or N within 2.65, 2.35 and 2.5 Å, and to Cl within 0.35 more. Two anions are bonded within 2.1 Å, or 2.3 with Cl. A metal's count of O leaves out an added O₂. Its bond to O is broken or made if it passes that length by 0.15 Å on both sides. Coordinates are in Å from the middle of the defect's anions, or from the O that has most of a lone hole, as are a form's distances to the chosen site and to other forms. The film's change leaves out any atom that is added or taken out, with its bonds.", "film's_making": "The film is modelled by 8 cubic, periodic and stoichiometric cells of 168 atoms, with no surface and no hydrogen of their own. A learned potential cooled each from a melt, at 10 K/ps from 1,900 to 700 K, at no pressure. r²SCAN relaxed the cells to zero pressure, though a cube keeps a shear stress of about 1 GPa, and aged them: it put a vacancy (neutral, and +2) or a proton at each O, or a hydride beside each metal atom, relaxed, undid that and relaxed again, and kept any form that was over 0.04 eV lower with no O–O or metal–metal bond. A wider search can still find lower ones. A sputtered or ALD film isn't made so, and its structure may differ.", "known_errors": "At 30 sites of ten such defects in three compositions, r²SCAN's search was repeated with up to twice the starts and other random shakes. Of their 55 forms, 51 kept their energy within 0.05 eV. The other four differed by 0.3 to 0.5 eV (20 to 35% of r²SCAN's mean gap), two each way, so a search can miss a lower form. In cells four times as large, relaxed again in r²SCAN at the lower cutoff and with no new search, 55 formation energies moved by 0.13 eV, and 39 levels by 0.12 (root mean squares; both about 9% of that gap). Those of charged added O, of two holes and of two trapped electrons moved by up to 0.5. At the same structures, 16 r²SCAN levels differed in VASP by 0.04 eV, and 47 formation energies by 0.08 (root mean squares; 3 and 6% of that gap).", "lab_check": "No energy or level of this defect in an amorphous film was compared with a measurement, so those and their trends with composition are unchecked. In crystals, the enthalpies of making ZnF₂ and GaF₃ from their metals' oxides and F₂, with O₂ given off, were compared with measured ones, at 298 K and with r²SCAN's harmonic modes. HSE06's were 2.5% off (0.05 eV for each F; a root mean square), within our bar of 0.2 eV, r²SCAN's and DD-PBE0's 3%, and HISS's 6%. HSE06's gap of amorphous InGaZnO₄ is 21% under measured ones, and DD-PBE0's and HISS's are 8 to 9% over.", "cell": {"atoms": "In42 Ga14 Zn14 O98", "side_Å": 12.91, "film's_density_g/cm³": 6.27}, "site": "cell 2, site 159, an O that was chosen at random, apart from its cell's others", "cell's_gap_eV": {"r²SCAN": 1.07, "HSE06": 2.12, "DD-PBE0": 2.9, "HISS": 3.01, "HSE06, relaxed": 2.19}, "calculated_static_permittivity_in_the_correction": 13.9, "charges": [{"charge": "−1", "starting_structures": "45", "it_is": "a fluoride ion", "its_anions": [{"atom": "F", "its_metals_(and_how_many_O_each_has)": "In at 2.15 Å (5 O), In at 2.27 Å (6 O), In at 2.38 Å (5 O)", "Bader_charge_e": -0.8}], "from_the_chosen_site_Å": 3.59, "film's_change": {"furthest_move": "O by 1.40 Å", "move_over_0.5_Å": "1 O and 1 Zn", "bonds_broken": "1 Zn–O", "bonds_made": "1 Zn–O"}, "atoms_within_3.5_Å_xyz": "F 0.00 0.00 0.00; In 1.90 0.96 -0.29; In 0.01 -1.01 -2.04; In 0.01 1.13 2.10; O -0.97 -2.26 -0.51; O 0.62 2.46 0.60; O 1.98 0.39 1.87; O 1.20 0.98 -2.32; O -1.87 0.08 2.14; O 1.64 -2.22 -1.46; In -2.30 -1.81 1.10; O -1.53 0.35 -2.72; Zn -2.83 0.67 -1.34; Zn -0.79 3.38 -0.32; O -2.49 2.43 -0.33", "its_own_atoms'_wavenumbers_cm⁻¹": [403, 282, 161], "formation_energy_eV": {"r²SCAN": -2.64, "HSE06": -2.62, "DD-PBE0": -2.99, "HISS": -3.42, "HSE06, relaxed": -2.64}, "of_which_the_images'_correction_in_r²SCAN_eV": 0.07, "to_add_for_a_free_energy_eV": {"against": "1 bar of F₂", "100 °C": 0.32}}], "notes": ["At charge −1, the film doesn't go back once the defect is undone, but in r²SCAN stays 0.17 eV over where it began."], "note_on_the_runs": "A run of rough relaxations has up to four, with the time of all and the steps of the longest.", "run_times": ["rough r²SCAN relaxations of a search, in our DFT code, 14 runs (168 to 169 atoms): 108 to 1,418 s each on 4 vCPUs (AMD EPYC, Intel Xeon).", "relaxations with a learned potential, and not DFT (169 atoms): 4 s on one shared H100.", "r²SCAN relaxation and single point, in our DFT code, 2 runs (168 to 169 atoms): 452 to 526 s each on 8 vCPUs (Intel Xeon).", "single points in HSE06, DD-PBE0, HISS, with the search for lower states, in our DFT code (169 atoms): 61 s on one H100.", "HSE06 relaxation and single point, in our DFT code (169 atoms): 24 s on one H100.", "r²SCAN force constants by finite differences, in our DFT code, 2 runs (168 to 169 atoms): 183 to 233 s each on 8 vCPUs (AMD EPYC).", "the molecule F₂ in each method, with its modes, in our DFT code (2 atoms): 148 s on 8 vCPUs (AMD EPYC).", "r²SCAN relaxation and single point, in our DFT code (168 atoms): 20 s on one H200.", "single points in HSE06, DD-PBE0, HISS, with the search for lower states, in our DFT code (168 atoms): 60 s on one H200.", "HSE06 relaxation and single point, in our DFT code (168 atoms): 28 s on one H200.", "single points in r²SCAN, HSE06, DD-PBE0, HISS, with the search for lower states, in our DFT code (168 atoms): 138 s on one H200.", "single points in HSE06, with the search for lower states, in our DFT code (168 atoms): 41 s on one H200."]}